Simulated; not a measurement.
{"property": "core-level binding energies and their shifts (XPS)", "surface": "bare Ta(110)", "species": "What this step leaves on the surface.", "step": "Dissociative adsorption, on bare Ta(110): SiH₂Cl₂ dissociates at its bond to Cl", "equation": "SiH₂Cl₂ → SiH₂Cl* + Cl*", "notation": "A star marks what is bound to the surface.", "molecules": ["SiH₂Cl₂, dichlorosilane (DCS)"], "structure_from": "r²SCAN+rVV10 in our DFT code relaxed it, after a search with a learned potential. In that functional the step's energy is -4.17 eV, where a negative one is downhill. That doesn't show that the step occurs, and the product may have lower forms.", "series": ["Core levels after a step on several surfaces: SiH₂Cl₂ dissociates at its bond to Cl, changing the surface", "Core levels after a step on bare Ta(110): a precursor of Si dissociates at its bond to Cl, changing the rest of the precursor", "Core levels after a step on bare Ta(110): SiH₂Cl₂ loses one Cl after another, the first as it arrives from the gas, changing the number of ligands already lost"], "slab": "The slab was cut from the bulk crystal, with 4 atomic layers. The lowest 2 are held at the bulk's places. Here its cell has 64 Ta, Si, 2 H and 2 Cl in all, on 1.23 nm², which makes 0.81 of the added species per nm².", "definition": "A binding energy is the energy that takes one electron out of that atom's core shell, with the other electrons relaxed and the nuclei held, as in the main line of an X-ray photoelectron spectrum (XPS). It counts from the Fermi level. For a shift from a gas, the clean face's work function is added. A shift is this line less the other, so that a positive one is a higher binding energy. Its initial-state part is the change in the depth of the shell's Kohn–Sham level without a hole, and its final-state part is the rest, which is negative where the hole is better screened. Satellites, multiplets and vibrations are left out.", "method": "Plane-wave PAW DFT in VASP 6.6.1, in r²SCAN, RPBE and PBEsol, all on that one structure, with a cutoff of 450 eV, real-space projectors, Gaussian smearing of 0.15 eV, a shifted 3×3 mesh, and the Coulomb kernel cut off across the vacuum. The PAW files are Ta_pv, Si_GW, H and Cl_GW. Each energy is the difference of two self-consistent total energies, with and without the hole (ΔSCF). The hole is spherical and has no spin, and the rest of the core is frozen. The runs have no spin. The electron goes to the Fermi level. Our own classical correction, for a charge and its mirror image with the calculated dipole, takes out the repulsion of the hole's periodic images. Charges are Bader's, from critic2, and count the hole's own. They're only a rough guide to a shift, since a hole makes its atom's basin swell, and the border between two atoms of one element moves easily. So a species' gain of Bader electrons overstates what the hole draws from the slab, most of all where its atom is bonded to the surface. A bond here is a distance within about 0.4 Å of the sum of two covalent radii. For H that is 0.3 Å, so a line's fragment may be named without an H that bridges to the surface.", "scale": "The calculation gives only differences, so each functional is made to match one measured line of each element, which no shift depends on: Si 2p3/2 at 107.1 eV in SiH4 gas (our estimate from the 107.3 eV that Ozaki et al., 2016 give for Si 2p, which we take for the doublet's centre); Cl 2p3/2 at 207.39 eV in HCl gas (as given by Beach, 1985); Ta 4f7/2 at 21.6 eV from the Fermi level in tantalum (as given by the X-Ray Data Booklet).", "known_errors": "Our lab check was on faces of metals, clean and with atoms or small molecules. r²SCAN missed 19 measured shifts of the substrate's own top atoms by 0.07 eV on average, or 20% of their mean size (RPBE by 0.06 eV and PBEsol by 0.06 eV), and by 0.1 at most, and had the right sign in 15 of the 15 of 0.2 eV or more. It missed 34 binding energies by 0.20 eV on average, or 0.05% (RPBE by 0.26 eV and PBEsol by 0.27 eV), and by 0.7 at most. In a change of those from one species or surface to another it missed by 0.29 eV, or 23% of the changes' mean size. That met our own marks. It had no case like this one, with such a species on this sort of substrate, so these values' errors may be larger. On the molecules by which we chose the PAW files, r²SCAN's shifts differed on average from those of all-electron PySCF, whose whole core relaxes, by 0.18 eV for Si (7%; 6 molecules; 0.11 eV in the final-state part alone), 0.09 eV for Cl (3%; 7 molecules; 0.03 eV in the final-state part alone) and 0.19 eV for Ta (6%; 3 molecules; 0.07 eV in the final-state part alone). In tests on Al, Cu or Ru, a line moved by 0.02 eV on average and 0.07 at most with the holes twice as far apart, at the same coverage (6 holes, in PBEsol); by 0.01 eV on average and 0.02 at most with a finer k-mesh (6 holes, in PBEsol); by 0.04 eV on average and 0.14 at most with a cutoff of 600 eV and exact projectors (6 holes, in r²SCAN). At the top of a tall species the holes' distance moved one by 0.11 eV. No thicker slab of a metal was tested. No shift of a surface species from a free molecule was checked against measurements, and such a one also has the error of the face's vacuum level. The lines are for this coverage, and include the field of the species in the other cells. In three PBEsol tests outside metals, a quarter of the coverage moved a line by 0.14 to 0.37 eV, or 14 to 27% of the species' change to the vacuum level. A line also depends on its structure: bonds 0.02 Å shorter moved one molecule's Hf 4f by 0.22 eV.", "doubts_on_the_structure": ["Each line's atom is described by its bonds in the structure that was used."], "substrate": {"about": "Its own lines are of a hole in a supercell of 64 atoms of the bulk crystal, at the slab's calculated lattice. The scales' crystals have lattices of their own, so even a pure metal's line can differ a little from the one that sets its scale.", "binding_energy_eV": {"Ta 4f7/2": {"r²SCAN": 21.57, "RPBE": 21.57, "PBEsol": 21.57}}, "clean_face's_work_function_eV": {"r²SCAN": 4.89, "RPBE": 4.66, "PBEsol": 4.88}, "work_function_with_the_species_in_r²SCAN_eV": 4.87}, "lines": [{"line": "Si 2p3/2", "atom": "Si1", "which_is": "Si in ClH2Si, bonded to 2 H and Cl, and to 3 Ta of the surface", "atoms_like_it_with_itself": 1, "bond_lengths_ang": {"H": [1.65, 1.68], "Cl": [2.05], "surface Ta": [2.56, 2.57, 2.67]}, "height_over_the_clean_face's_outermost_heavy_atom_ang": 1.9, "binding_energy_eV": {"r²SCAN": 100.08, "RPBE": 100.11, "PBEsol": 100.16}, "shifts": [{"from": "free SiH2Cl2's Si bonded to 2 H and 2 Cl", "eV": {"r²SCAN": -3.88, "RPBE": -3.92, "PBEsol": -3.69}, "initial-state_part_in_r²SCAN_eV": -0.35, "final-state_part_in_r²SCAN_eV": -3.53}], "in_r²SCAN": {"bader_charge_without_and_with_the_hole_e": [1.09, 0.22], "species'_gain_of_bader_electrons_with_the_hole": 1.05, "correction_for_the_hole's_images_already_included_eV": 0.0}}, {"line": "Cl 2p3/2", "atom": "Cl2", "which_is": "Cl, bonded to 3 Ta of the surface", "atoms_like_it_with_itself": 1, "bond_lengths_ang": {"surface Ta": [2.53, 2.59, 2.61]}, "height_over_the_clean_face's_outermost_heavy_atom_ang": 1.9, "binding_energy_eV": {"r²SCAN": 199.73, "RPBE": 199.74, "PBEsol": 199.76}, "shifts": [{"from": "free SiH2Cl2's Cl bonded to Si", "eV": {"r²SCAN": -1.83, "RPBE": -1.98, "PBEsol": -1.82}, "initial-state_part_in_r²SCAN_eV": 1.46, "final-state_part_in_r²SCAN_eV": -3.29}], "in_r²SCAN": {"bader_charge_without_and_with_the_hole_e": [-0.72, -0.16], "species'_gain_of_bader_electrons_with_the_hole": 0.48, "correction_for_the_hole's_images_already_included_eV": 0.0}}, {"line": "Cl 2p3/2", "atom": "Cl3", "which_is": "Cl in ClH2Si, bonded to Si", "atoms_like_it_with_itself": 1, "bond_lengths_ang": {"Si": [2.05]}, "height_over_the_clean_face's_outermost_heavy_atom_ang": 3.9, "binding_energy_eV": {"r²SCAN": 199.14, "RPBE": 199.18, "PBEsol": 199.16}, "shifts": [{"from": "free SiH2Cl2's Cl bonded to Si", "eV": {"r²SCAN": -2.42, "RPBE": -2.54, "PBEsol": -2.42}, "initial-state_part_in_r²SCAN_eV": 0.05, "final-state_part_in_r²SCAN_eV": -2.47}], "in_r²SCAN": {"bader_charge_without_and_with_the_hole_e": [-0.75, -0.06], "species'_gain_of_bader_electrons_with_the_hole": 0.7, "correction_for_the_hole's_images_already_included_eV": -0.07}}, {"line": "Ta 4f7/2", "atom": "Ta4", "which_is": "surface Ta bonded to H and 10 Ta, and to Si of the species", "atoms_like_it_with_itself": 2, "bond_lengths_ang": {"H": [1.92], "Ta": "2.78 to 3.37", "species Si": [2.57]}, "height_over_the_clean_face's_outermost_heavy_atom_ang": 0.1, "binding_energy_eV": {"r²SCAN": 21.84, "RPBE": 21.82, "PBEsol": 21.82}, "shifts": [{"from": "the substrate's own line", "eV": {"r²SCAN": 0.27, "RPBE": 0.26, "PBEsol": 0.25}, "initial-state_part_in_r²SCAN_eV": 0.31, "final-state_part_in_r²SCAN_eV": -0.04}], "in_r²SCAN": {"bader_charge_without_and_with_the_hole_e": [0.2, -0.56], "correction_for_the_hole's_images_already_included_eV": 0.0}}, {"line": "Ta 4f7/2", "atom": "Ta5", "which_is": "surface Ta bonded to 10 Ta, and to Si of the species", "atoms_like_it_with_itself": 1, "bond_lengths_ang": {"Ta": "2.79 to 3.37", "species Si": [2.67]}, "height_over_the_clean_face's_outermost_heavy_atom_ang": 0.0, "binding_energy_eV": {"r²SCAN": 21.86, "RPBE": 21.84, "PBEsol": 21.84}, "shifts": [{"from": "the substrate's own line", "eV": {"r²SCAN": 0.29, "RPBE": 0.27, "PBEsol": 0.27}, "initial-state_part_in_r²SCAN_eV": 0.37, "final-state_part_in_r²SCAN_eV": -0.08}], "in_r²SCAN": {"bader_charge_without_and_with_the_hole_e": [0.09, -0.65], "correction_for_the_hole's_images_already_included_eV": 0.0}}, {"line": "Ta 4f7/2", "atom": "Ta6", "which_is": "surface Ta bonded to 10 Ta, and to Cl of the species", "atoms_like_it_with_itself": 3, "bond_lengths_ang": {"Ta": "2.80 to 3.43", "species Cl": [2.53]}, "height_over_the_clean_face's_outermost_heavy_atom_ang": 0.1, "binding_energy_eV": {"r²SCAN": 22.13, "RPBE": 22.09, "PBEsol": 22.09}, "shifts": [{"from": "the substrate's own line", "eV": {"r²SCAN": 0.56, "RPBE": 0.52, "PBEsol": 0.53}, "initial-state_part_in_r²SCAN_eV": 0.67, "final-state_part_in_r²SCAN_eV": -0.11}], "in_r²SCAN": {"bader_charge_without_and_with_the_hole_e": [0.11, -0.56], "range_of_the_like_atoms'_initial-state_shifts_from_this_one_eV": [-0.02, 0.03], "correction_for_the_hole's_images_already_included_eV": 0.0}}], "agreement_of_the_functionals": {"shifts_whose_sign_they_agree_on": 6, "shifts_whose_sign_they_disagree_on": 0, "their_mean_span": "0.10 eV, or 6% of the shifts' mean size"}, "clean_face's_top_atoms'_binding_energies_in_r²SCAN_eV": ["Ta bonded to 10 Ta, 0.0 Å deep: 21.91", "Ta bonded to 14 Ta, 2.2 Å deep: 21.58"], "structure": {"about": "In Å, with z along the outward normal. The atoms with lines are numbered, and the rest of the species and the slab's nearest atoms follow.", "cell_ang": [[11.41, 0.0, 0.0], [-3.803, 10.757, 0.0], [0.0, 0.0, 21.0]], "atoms": ["Si1 0.00 0.00 0.00", "Cl2 -4.61 -0.57 0.00", "Cl3 0.41 0.15 2.01", "Ta4 -0.28 -1.77 -1.84", "Ta5 1.62 1.02 -1.86", "Ta6 -4.12 1.13 -1.80", "H -0.70 -1.50 0.02", "H -1.50 0.76 0.01", "Ta -1.31 1.21 -1.84", "Ta -6.03 -1.73 -1.83", "Ta -3.15 -1.71 -1.84", "Ta 0.67 -4.38 -1.90", "Ta 0.65 -0.31 -4.11", "Ta -5.10 3.74 -1.90", "Ta -1.25 -3.03 -4.15", "Ta 2.55 2.38 -4.14", "Ta -3.16 2.39 -4.13", "Ta 4.44 1.08 -1.92", "Ta 2.56 -1.67 -1.88", "Ta -5.05 -0.32 -4.08", "Ta 0.62 3.70 -1.89", "Ta -2.18 -4.34 -1.89", "Ta 1.60 -3.01 -4.13", "Ta 3.50 -0.32 -4.12", "Ta -6.01 2.38 -4.14", "Ta -2.27 3.79 -1.88", "Ta 3.48 3.72 -1.90", "Ta -2.21 -0.33 -4.08", "Ta -0.30 2.40 -4.17"]}, "run_times": ["the ground state of a slab in VASP, in PBEsol and then RPBE and then r²SCAN (69 atoms): 2,525 s on 16 vCPUs (AMD EPYC).", "a core hole of a slab in VASP, in PBEsol and then RPBE and then r²SCAN, 6 runs (69 atoms): 1,878 to 2,705 s each on 16 vCPUs (AMD EPYC, Intel Xeon)."]}